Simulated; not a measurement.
{"formula": "BaLaRh", "space_group": "R-3m", "property": "electric field gradients and quadrupole couplings", "method": {"name": "r²SCAN+rVV10", "program": "dft", "known_error": "In our tests on 74 crystals, 83 quadrupole couplings of various elements lay typically 10% from the measured ones, and within 25% four times in five, though small ones can be far off."}, "notes": ["The gradients are for atoms at rest. Vzz is the tensor's principal value of largest size. A coupling is the size of eQVzz/h, for the isotope's tabulated quadrupole moment Q (Stone, IAEA, INDC(NDS)-0833, 2021)."], "caution": "Some of these results are doubtful; see the notes after them.", "values": {"sites": {"Ba": {"Vzz_1e21_V_per_m2": -0.92, "asymmetry": 0.0, "isotope": "137Ba", "quadrupole_coupling_size_MHz": 5.27, "highest_NQR_line_MHz": 2.64}, "La": {"Vzz_1e21_V_per_m2": 3.42, "asymmetry": 0.0, "Vzz_axis": "along c", "isotope": "139La", "quadrupole_coupling_size_MHz": 17.1, "highest_NQR_line_MHz": 3.66}, "Rh": {"Vzz_1e21_V_per_m2": -2.03, "asymmetry": 0.0}}}, "structure": {"cell": {"a": 4.255, "c": 42.236}, "sites": [["Ba", "6c", 0, 0, 0.2151], ["La", "6c", 0, 0, 0.3747], ["Rh", "6c", 0, 0, 0.0727]], "relaxed_in": "r²SCAN+rVV10", "starting_structure": "a calculated one from the Alexandria database"}, "ground_state": {"method": "r²SCAN+rVV10", "program": "dft", "energy_above_hull_meV_per_atom": 129, "magnetic_order": "none"}, "notes_on_the_results": {"notes": ["At Ba and Rh, a coarser mesh of k-points may change the gradient by up to a quarter, or by 0.04 × 10²¹ V/m² where it is small."]}, "run_times": {"this_property": ["r²SCAN+rVV10 single point with electric field gradients, 2 runs (6 atoms): 12 s (1,024 k-points) and 16 s (2,000 k-points) on 16 vCPUs (AMD EPYC)."]}}